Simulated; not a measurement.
{"formula": "Ba2PrSbO6", "space_group": "R-3", "property": "relaxed structure and formation energy", "method": {"name": "r²SCAN", "program": "our DFT code", "known_error": "On compounds of trivalent lanthanides with 4f in the core in our tests, it missed measured volumes by 1.5% and five formation enthalpies by 0.1 eV per atom on average. Its competing phases and elements may have used any of our builds. Put on one zero, their energies agreed within 0.13 meV per atom in nine of ten, but about one magnetic run in fifty ended in another state."}, "notes": ["A learned potential took the relaxation's first steps, and DFT finished it. No distortion of lower symmetry was looked for, except any that an order of spins or orbitals brings, so the crystal may be unstable against one.", "The values with spin–orbit coupling rest on a further run, with no atom moved. All the others leave it out.", "The hull is built from a list of measured and predicted phases of these elements, in the same method. Most of those were relaxed by a learned potential and then loosely by DFT, which in a few left the potential's cell as it was.", "The formation energy is relative to bcc Ba, double hcp Pr, rhombohedral Sb and O₂ molecules.", "Pr is calculated as trivalent, with its 4f electrons held in the core, so their moment and levels are left out. Its PAW file is pslibrary's, regenerated with an added f projector that was set by agreement with VASP.", "Holding 4f in the core leaves false steps in formation energy from one lanthanide to the next. In our tests against measurement, and relative to La₂O₃, the sesquioxides in plain r²SCAN are bound too weakly by 0.4 eV for each Pr, 0.25 for Nd and 0.1 for Sm, and too strongly by up to 0.1 for Tb to Er and 0.2 for Tm. Gd's and Lu's, with 4f in the valence, are 0.15 and 0.2 too weak on that scale. The steps are smaller in alloys. The energy above the hull mostly cancels these steps. A frozen 4f shell overstates the lanthanides' contraction. In our r²SCAN tests against measured cells, insulators' volumes were typically 2% too large with Pr or Nd and 1 to 2% too small with Dy to Tm, against 0.5% too large with Y, La or Lu. Pr's filled 4f level can really lie above the anions' bands, and narrow the gap greatly. Pr₂O₃'s measured optical gap is 3.9 eV (quoted by Boust et al., arXiv:2110.00400), while in our test HSE06 gave 5.3 with Pr's 4f shell frozen.", "The gap in r²SCAN is usually too narrow, unless a real 4f level lies inside it.", "Its values with spin–orbit coupling are our DFT code's without it, plus the changes that VASP finds in r²SCAN, since our DFT code can't add it with our PAW files that hold 4f electrons in the core."], "caution": "Some of these results are doubtful; see the notes after them.", "structure": {"cell": {"a": 6.116, "c": 14.831}, "sites": [["Ba", "6c", 0, 0, 0.2514], ["Pr", "3a", 0, 0, 0], ["Sb", "3b", 0, 0, 0.5], ["O", "18f", 0.0296, 0.4686, 0.2441]], "relaxed_in": "r²SCAN", "before_relaxation": {"source": "a calculated one from the Materials Project", "space_group": "R-3", "cell": {"a": 6.168, "c": 14.975}, "sites": [["Ba", "6c", 0, 0, 0.2513], ["Pr", "3a", 0, 0, 0], ["Sb", "3b", 0, 0, 0.5], ["O", "18f", 0.0274, 0.4697, 0.2445]]}}, "values": {"formation_energy_eV_per_atom": -2.83, "energy_above_hull_meV_per_atom": 0, "band_gap_eV": 4.77, "gap_is_direct": true, "least_direct_gap_eV": 4.77, "density_g_per_cm3": 6.57, "volume_Å3_per_atom": 16.02, "magnetic_order_without_4f_moments": "none", "formation_energy_with_spin_orbit_eV_per_atom": -2.824, "band_gap_with_spin_orbit_eV": 4.77, "least_direct_gap_with_spin_orbit_eV": 4.77, "dimensions_of_bonding": 3, "is_polar": false, "nearest_neighbours_Å": {"Sb–O": 2.0, "Pr–O": 2.35, "Ba–O": 2.78}, "neighbours": {"Ba": "12 O at 2.78 to 3.35 Å [distorted BaO₁₂ cuboctahedron]", "Pr": "6 O at 2.35 Å [PrO₆ octahedron]", "Sb": "6 O at 2.00 Å [SbO₆ octahedron]", "O": "1 Sb at 2.00 Å, 1 Pr at 2.35 Å and 4 Ba at 2.78 to 3.35 Å"}, "shortest_distances_of_other_pairs_Å": {"Ba–Sb": 3.69, "Ba–Pr": 3.73}, "lowest_mixture_of_other_formulas": [{"formula": "Ba5Sb2O10", "space_group": "Cmc2_1", "share_of_atoms": 0.68, "formation_energy_eV_per_atom": -2.533, "structure_is_by_analogy": true}, {"formula": "Pr3SbO7", "space_group": "Cmcm", "share_of_atoms": 0.22, "formation_energy_eV_per_atom": -3.061, "structure_is_from": "the Materials Project"}, {"formula": "Pr2O3", "space_group": "Ia-3", "share_of_atoms": 0.1, "formation_energy_eV_per_atom": -3.548, "structure_is_from": "the Materials Project"}], "energy_above_that_mixture_meV_per_atom": -80}, "measured": ["Measured on PrBa2SbO6 (Fm-3m): density 6.676 g/cm³."], "notes_on_the_results": {"notes": ["Through its 12 O, Ba shares faces with 6 Ba, 4 Pr and 4 Sb, and corners with 12 Ba. Through its 6 O, Pr shares faces with 8 Ba, and corners with 6 Sb. Through its 6 O, Sb shares faces with 8 Ba, and corners with 6 Pr.", "Another structure of this formula, one from the Materials Project in space group Fm-3m, lies 8 meV per atom above the crystal.", "Not all of this formula's structures in our list were calculated, and another may lie nearer to the crystal in energy than the one that is 8 meV per atom higher.", "The relaxed crystal is itself among the listed phases, one from the Materials Project, and the Materials Project or the COD lists a sample in its space group.", "No moments survive from a start with parallel spins.", "The band gap is direct, at the zone-boundary point k = (0, 0.5, 1). Here k is in the reciprocal axes of the conventional cell.", "In VASP's r²SCAN, the gap with spin–orbit coupling is 4.75 eV, against 4.75 eV without it."]}, "run_times": {"relaxation_and_ground_state": ["The learned potential PET-OMat, first guess at the structure, which DFT may not use (10 atoms): 7 s on 4 vCPUs (AMD EPYC).", "Our DFT code, r²SCAN single point, 2 runs (10 atoms): 6 s (6×6×6 k-mesh) and 7 s (4×4×4 k-mesh, spin-polarised) on 4 vCPUs (Intel Xeon 6975P-C).", "Our DFT code, r²SCAN relaxation (10 atoms, 4×4×4 k-mesh, 6 steps): 8 s on 4 vCPUs (Intel Xeon 6975P-C).", "Our DFT code, r²SCAN single point with band energies, 2 runs (10 atoms, 4×4×4 k-mesh): 6 s (bands at 27 k-points) and 35 s (bands at 80 k-points) on 4 vCPUs (AMD EPYC)."]}}